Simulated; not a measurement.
{"material": "amorphous Sb₅₄Ge₇Te₂₅Se₁₄", "nominal_atomic_percent": {"Ge": 7.0, "Sb": 54.0, "Se": 14.0, "Te": 25.0}, "how_its_cells_were_made": "A learned potential (a NEP) cooled 6 melts of about 100 atoms (starting temperature 1200 K) at 0.7 to 6.3 K/ps, under 0.3 GPa, and another, PET-MAD, annealed them. VASP, in r²SCAN+rVV10 without spin, then relaxed each glass's atoms and volume at 0 K. The melts were cooled under a load, which was chosen to bring six trial glasses near their measured densities. So fast a quench leaves more disorder than a real glass has, and the composition may really crystallise or unmix.", "cell": "Number 5 of 6. One cell's values scatter about the glass's.", "atoms_in_the_cell": {"Ge": 7, "Sb": 54, "Se": 14, "Te": 25}, "structure": {"method": "A learned potential's quench, last relaxed in r²SCAN+rVV10 by our DFT code.", "cubic_cell_side_angstrom": 14.71, "positions_angstrom": {"Ge": [[3.91, 12.97, 1.94], [1.85, 10.2, 7.84], [4.46, 7.25, 9.31], [1.25, 10.03, 1.89], [1.15, 3.62, 3.6], [9.33, 3.06, 1.92], [10.68, 14.05, 5.27]], "Sb": [[7.75, 8.15, 11.88], [2.47, 1.39, 4.41], [4.14, 5.98, 5.53], [6.51, 12.32, 14.19], [1.47, 4.88, 10.72], [3.02, 9.88, 12.95], [8.31, 3.55, 4.95], [8.49, 14.4, 14.35], [9.31, 6.69, 2.39], [4.11, 9.82, 4.66], [7.8, 8.97, 1.3], [11.84, 9.55, 14.67], [11.18, 8.61, 6.56], [8.96, 12.68, 8.28], [2.51, 0.07, 8.8], [4.58, 13.79, 12.59], [14.08, 4.72, 12.96], [4.46, 4.49, 13.22], [14.39, 0.22, 5.01], [7.35, 12.44, 3.77], [0.39, 8.73, 12.35], [12.86, 2.34, 11.96], [9.03, 6.14, 8.67], [11.48, 14.3, 2.76], [7.28, 0.94, 11.1], [4.8, 2.53, 2.8], [0.82, 13.1, 11.37], [5.14, 0.14, 7.57], [12.68, 4.23, 7.97], [13.31, 12.9, 8.32], [1.03, 6.61, 6.74], [10.86, 4.45, 10.21], [1.71, 1.99, 0.08], [10.67, 13.66, 12.5], [11.18, 10.07, 2.75], [8.95, 2.22, 7.49], [11.81, 11.77, 6.11], [9.46, 12.58, 1.69], [12.48, 4.71, 0.77], [2.26, 12.52, 13.78], [13.49, 11.09, 11.9], [7.85, 6.84, 4.87], [12.27, 6.55, 11.57], [6.35, 2.51, 8.82], [13.25, 12.14, 3.6], [1.05, 13.2, 6.82], [8.68, 10.52, 13.37], [8.8, 9.62, 5.15], [8.2, 14.46, 6.1], [0.14, 9.04, 5.31], [8.65, 4.04, 13.15], [5.65, 10.59, 2.28], [7.42, 4.77, 1.08], [7.48, 10.17, 7.72]], "Se": [[2.54, 11.74, 3.76], [2.99, 6.43, 12.28], [13.84, 6.45, 8.57], [5.42, 7.65, 7.04], [10.5, 5.97, 6.52], [9.66, 11.69, 11.19], [13.01, 11.83, 14.48], [5.37, 14.23, 3.51], [1.71, 8.12, 3.47], [3.21, 9.05, 0.69], [5.6, 6.84, 3.52], [14.46, 4.92, 5.0], [8.31, 1.42, 3.36], [2.18, 8.15, 9.22]], "Te": [[1.56, 14.53, 2.06], [5.34, 11.67, 6.48], [14.26, 8.03, 0.28], [5.67, 9.44, 10.46], [10.0, 8.68, 9.4], [3.6, 4.58, 8.57], [14.05, 2.6, 1.95], [14.01, 10.19, 8.88], [14.36, 2.33, 9.53], [4.84, 1.2, 14.44], [11.04, 4.22, 3.53], [6.46, 13.28, 9.62], [9.98, 0.78, 10.41], [12.12, 1.09, 6.53], [10.97, 2.31, 14.7], [3.01, 4.74, 2.13], [2.95, 11.82, 9.76], [12.59, 7.85, 3.94], [14.3, 0.44, 13.54], [2.84, 2.63, 11.81], [6.19, 7.54, 14.21], [2.0, 2.58, 7.21], [5.43, 3.3, 5.53], [10.22, 6.42, 13.57], [6.56, 4.99, 11.36]]}}, "density": {"method": "The volume that VASP's r²SCAN+rVV10 gave after the learned potential's quench.", "known_error": "It was about 4% under the measured density in 32 chalcogenide glasses and films.", "g_per_cm3": 5.94}, "thermal_conductivity": {"method": "Calculated by the harmonic theory of Allen and Feldman, in r²SCAN+rVV10 without spin, by our plane-wave PAW DFT code. That relaxed the cell's atoms again at its volume, to 0.003 eV/Å, and found its force constants by perturbation theory, at 300 eV and Γ. They were interpolated to 4×4×4 wavevectors. The long-ranged forces of the Born charges are left out in this cell, where the filled and empty levels at that k-point, which may be a defect's, lie within 0.5 eV, and the levels there are smeared by 0.05 eV. A mode's diffusivity sums its couplings to the others by the heat flux, and we gave that sum's delta function a Gaussian's standard deviation of 0.3 meV, which is four spacings of the lower half of the modes. The modes have Bose–Einstein statistics, and the structure is frozen at every temperature. Anharmonicity, the long free paths of sound waves, any electrons' heat and a film's interfaces are left out.", "known_error": "It usually reads low, and it failed its check on changes. For about 35 chalcogenide glasses and films at room temperature, it gave a median of about 0.75 of the measured value, and 0.6 to 1.15 for eight in ten. Most bulk selenides read about 0.7, as did Ge₂Sb₂Te₅, the best-measured film, while one laboratory's films and two Te-rich glasses mostly read high. It followed the changes among bulk Ge–Ga–Se glasses, but among like tellurides it did worse than assuming none. Other temperatures are unchecked, and many such glasses soften or crystallise below 600 K.", "at_300_k_w_per_m_k": 0.172, "along_x_y_and_z_at_300_k_w_per_m_k": [0.173, 0.154, 0.189], "by_temperature_w_per_m_k": {"100 K": 0.161, "150 K": 0.167, "200 K": 0.17, "250 K": 0.171, "300 K": 0.172, "400 K": 0.173, "500 K": 0.173, "600 K": 0.173}}, "notes_on_the_results": {"remarks": ["4 of the 6 melts showed Bragg peaks at first, and ended amorphous only when cooled again, faster."]}, "run_times": ["r²SCAN+rVV10 relaxation, perturbation theory and Allen–Feldman sums in our DFT code (100 atoms): 1,258 s on 16 vCPUs (AMD EPYC)."]}